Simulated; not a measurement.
{"formula": "Tl2Nb3Br9", "space_group": "C2/m", "property": "large polarons", "method": {"name": "r²SCAN+rVV10, by Fröhlich's model and Feynman's solution of it, from the band masses, the Born charges and the vibrations at Γ, with the response to a field in r²SCAN", "program": "dft", "known_error": "In our tests on six simple semiconductors and halides, the electrons' coupling lay within 20% of the value that follows from measurements in five (listed by Devreese, arXiv:cond-mat/0004497) and was half of it in CuCl (whose measured phonon we took from memory), and holes, edges of d or f bands and compounds of Pb, Bi or Po weren't tested."}, "notes": ["Spin–orbit coupling is left out. Where an edge is made of the levels of Tl or Br, other than s levels, it can change that carrier's mass severalfold, and the other values change with the mass.", "Masses are in electron masses, at the polar phonons' energy from each band edge, and α is the Fröhlich coupling. The model leaves out short-range forces, which can trap a carrier whatever its α.", "Here k is in the reciprocal vectors of the cell that is given."], "caution": "Some of these results are doubtful; see the notes after them.", "values": {"electron_frohlich_coupling": null, "electron_polaron_binding_meV": null, "electron_polaron_mass_m_e": null, "hole_frohlich_coupling": null, "hole_polaron_binding_meV": null, "hole_polaron_mass_m_e": null, "mean_longitudinal_polar_phonon_meV": null}, "structure": {"cell": {"a": 11.175, "b": 16.192, "c": 10, "beta": 117.56}, "sites": [["Tl", "8j", 0.097, 0.1541, 0.3353], ["Nb", "4i", 0.3978, 0, 0.1311], ["Nb", "8j", 0.1304, 0.4092, 0.1392], ["Br", "4g", 0, 0.2767, 0], ["Br", "4i", 0.1752, 0, 0.6578], ["Br", "4i", 0.258, 0, 0.3016], ["Br", "8j", 0.0356, 0.3881, 0.3299], ["Br", "8j", 0.1936, 0.2161, 0.6736], ["Br", "8j", 0.2167, 0.1126, 0.9906]], "relaxed_in": "r²SCAN+rVV10", "starting_structure": "a measured one from the Crystallography Open Database"}, "ground_state": {"method": "r²SCAN+rVV10", "program": "dft", "energy_above_hull_meV_per_atom": 0, "magnetic_order": "none"}, "notes_on_the_results": {"notes": ["A polar vibration is so soft that the coupling depends on small errors in the forces. The lowest polar one lies at 34 cm⁻¹, and its kinetic energy is 90% Tl. Adding (2.5 meV)² to the square of each vibration's energy changes the coupling by more than our limit of 8%.", "ε∞ is 5.54 and ε₀ is 9.71, and 1/ε∞ − 1/ε₀, as a mean over directions, is 0.0774. The longitudinal polar modes that screen most lie between 5 and 27 meV. One mean stands for them only roughly. Of all this, only ε∞ counts as a value.", "Electrons, at a point near k = (0.17, 1, 0.19): the conductivity mass is 2.4, and α uses ⟨√m⟩² = 2.7. Summed over the polar modes, α is 4.50, and with a mean phonon of 12 meV the length √(ħ/2mω) is 10.9 Å. The polaron is bound by 57.6 meV, and its mass is 9.7. With the band's anisotropy, the coupling is taken to add to the polaron's mass as α = 5.07 would in a round band. By direction and band, the masses run from about 1.3 to 4.3 or more, so one mass stands for them only roughly. None of these numbers for the electrons counts as a value, since they rest on that soft vibration, and since in r²SCAN+rVV10 another valley at a point near k = (0.32, 0.84, −0.29), or a flat stretch of the band, lies within 0.05 eV of their edge, and the model leaves that out.", "Holes, at Γ: the conductivity mass is 2.0, and α uses ⟨√m⟩² = 2.2. Summed over the polar modes, α is 4.08, and with a mean phonon of 12 meV the length √(ħ/2mω) is 11.9 Å. The polaron is bound by 52.3 meV, and its mass is 6.5. With the band's anisotropy, the coupling is taken to add to the polaron's mass as α = 4.61 would in a round band. By direction and band, the masses run from about 1.2 to 4.9 or more, so one mass stands for them only roughly. At 0.35 Å⁻¹ from this edge the band is still within 0.04 eV of it, where even the heaviest fitted mass would put it 0.10 eV away. So the band is flatter along that way than the model takes it to be, or has another valley there, and these carriers' values are rough. None of these numbers for the holes counts as a value, since they rest on that soft vibration.", "With so narrow a calculated gap, ε∞ and a light band's mass can be far off, and the polarons' values with them.", "The remaining notes are on the crystal's structure and ground state.", "At its size, the gap in r²SCAN+rVV10 is typically 20 to 40% too narrow, by our tests, and can be under half the real one."]}, "run_times": {"this_property": ["r²SCAN+rVV10 finite-difference Γ-point phonons with their ground state (28 atoms, 36 k-points): 17 min on 16 vCPUs (Intel Xeon).", "r²SCAN DFPT permittivity and Born charges with their ground state (28 atoms, 36 k-points, further k-points of its own for the field's response): 2.0 min on 16 vCPUs (Intel Xeon).", "r²SCAN+rVV10 single point with band energies, 5 runs (28 atoms, 18 k-points): from 9 s (bands at 1 k-point) to 1.7 min (bands at 197 k-points) on 16 vCPUs (Intel Xeon), summing to 3.4 min.", "Together these used 5.8 vCPU-hours."]}}